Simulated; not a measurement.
{"formula": "Na6CeO5", "space_group": "I4mm", "property": "Bader charges", "method": {"name": "r²SCAN, with Bader's analysis of the density", "program": "our DFT code", "known_error": "In our tests on over 100 crystals, our DFT code's and VASP's mean charges of an element differed by 0.01 e in the median, and by about 0.3 e at most, in perchlorates, where our DFT code's match a calculation with all the electrons."}, "notes": ["A Bader charge is not an oxidation state: in a salt it's usually smaller, and in an alloy it also counts how the atoms share the space.", "Our own script averages the atoms' charges, and gives any maximum of the density on a bond between two like atoms of a non-metal or metalloid to those atoms.", "The remaining notes are on the crystal's structure and ground state.", "The gap in r²SCAN is typically 20 to 30% too narrow, by our tests."], "structure": {"cell": {"a": 7.877, "c": 5.467}, "sites": [["Na", "4b", 0, 0.5, 0], ["Na", "8c", 0.198, 0.198, 0.0981], ["Ce", "2a", 0, 0, 0.6581], ["O", "2a", 0, 0, 0.253], ["O", "8d", 0.2731, 0, 0.7565]], "relaxed_in": "r²SCAN", "starting_structure": "a calculated one, made by putting other elements into a structure from the Materials Project or the Crystallography Open Database and relaxing it with the learned potential PET-OMat"}, "values": {"mean_charges_e": {"Na": 0.84, "Ce": 2.22, "O": -1.46}, "mean_basin_volumes_Å3": {"Na": 8.9, "Ce": 17.4, "O": 19.7}}, "ground_state": {"method": "r²SCAN", "program": "our DFT code", "energy_above_hull_meV_per_atom": 5, "magnetic_order": "none"}, "run_times": {"this_property": ["Our DFT code, r²SCAN single point with Bader charges (12 atoms, 256 k-points): 27 s on 4 vCPUs (Intel Xeon)."]}}